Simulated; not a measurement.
{"series": "S in place of the X (X is the site's own atom), at the dangling bond that H166 leaves in a stack of Al₂O₃ on Al₀.₂₅Ga₀.₇₅N(0001), and in stacks of the same bonding, by the channel's share of Al", "what_changes": "the channel's share of Al", "about": "These values are gathered from the members' own records, and the series may have further members that aren't given here. A pair of members is compared in the methods that have both. The methods disagree on it if two put it in opposite orders, each by more than any stated margin, and it's otherwise too close to tell if one is within that margin. Signs are counted likewise. A percentage is null where the mean size is within the margin. Agreement between methods doesn't show that they're right.", "quantities": [{"quantity": "the energy that passivation takes up, in eV, with atoms exchanged with their elements and the Fermi level at mid-gap in the material that each member names", "methods_and_checks": [{"for": ["0%: a dangling bond on N, backed by three Ga, with GaN"], "about": "Plane-wave PAW DFT, with waves that fade out about a cutoff of 510 eV and end at 561, the one k-point (¼, ¼, ¼) and 0.01 eV of Gaussian smearing. The meta-GGA r²SCAN and the screened hybrid HSE06 each relaxed all the atoms, at a fixed lattice. The learned potential PET-MAD proposed the forms. Each defect is in its lowest held charge, and a group such as OH is whole unless a note says otherwise. A layer's band edges are calculated apart, in the same functional on a k-mesh, and lined up by the potential at its inner atoms. They are the bulk material's, and lack a thin layer's confinement, though a monolayer's are those of the lone sheet. A crystal's have r²SCAN's shift from spin–orbit coupling, which nothing else has, and a glass's lie in the tails of its bands. Against 10 measured activation energies of H₂'s reaction with dangling bonds and of the H's loss, with zero-point terms, HSE06 was 0.35 eV off on average (16% of their size). That missed our marks, but beat predicting no change between like cases. The others' mean misses were: HISS 0.36 eV (17%), r²SCAN 0.39 eV (18%). At the Si and Ge of a channel, its barriers counted from H₂ in the gas were on average 0.33 eV too low (21%), and its energies to free an H atom 0.48 eV too high (18%). Some of the measured barriers count from H₂ dissolved in the oxide, which could move that first error by 0.1 eV (6%) either way. Those are all in Si, SiGe, SiC or SiO₂, and no other material's, passivant's or step's energy was checked. r²SCAN's anharmonic X–H stretches were on average 2.6% from 12 measured ones, some of them on free surfaces. That failed our check, as it did no better between like cases than predicting no change. Against 10 measured levels of dangling bonds at Si and SiC under SiO₂, HSE06 was 0.58 eV off on average (28% of the gap). That failed our check, as it did no better between like cases than predicting no change. On Si its +1/0 levels were on average 0.31 eV too low (28%), and its 0/−1 levels 0.13 eV too high (12%). On SiC those of a C adatom over a second-layer C, which may not be the measured centre, were 2.01 eV too high (62%). On the hollow site, which was tried afterwards, its +1/0 level was 0.43 eV too low (13%), and its 0/−1 level 0.92 eV too high (28%). Against 46 measured levels of main-group defects in bulk crystals, placed in the middle of such stacks' channels, HSE06 gave a value for 43, and was 0.13 eV off on average (7% of the gap). That missed our marks, but beat predicting no change between like cases. Against 24 measured levels of transition metals placed likewise, HSE06 was 0.18 eV off on average (13% of the gap). That passed our check. Against 9 measured levels in insulators, which are less surely assigned, HSE06 gave a value for 7, and was 0.54 eV off on average (8% of the insulator's calculated gap), mostly too low. That missed our marks, but beat predicting no change between like cases. Against 36 measured valence offsets at insulators, HSE06 was 0.73 eV off on average (36% of their size), mostly too low. That missed our marks, but beat predicting no change between like cases. HSE06's isotropic hyperfine couplings were a median of 22% from 9 measured ones. That missed our marks, but beat predicting no change between like cases. For Al₂O₃ on GaN(0001), the HSE06 barrier for holes from GaN into amorphous Al₂O₃, at its (0001) face, is 0.65 eV (60%) under the median of 5 laboratories' measurements, which span 1.4 eV. For Al₂O₃ on GaN(0001), the HSE06 barrier for holes from GaN into amorphous Al₂O₃, at its (000-1) face, is 0.56 eV (28%) under one laboratory's measurement. For Al₂O₃ on GaN(0001), the HSE06 barrier for electrons from GaN into amorphous Al₂O₃, at its (0001) face, is 0.40 eV (18%) under one laboratory's measurement. On Al₂O₃ on GaN(0001): The disorder of so small a cell leaves a built-in field of about 0.9 V/nm in the film, in HSE06, which shifts its levels with depth. The Al₂O₃ has partly ordered, following the crystal, with its O in five planes, so it is no true glass, though its band edges are taken as the glass's."}, {"for": ["25%: a dangling bond on N, backed by three Ga, with Al₀.₂₅Ga₀.₇₅N"], "about": "Plane-wave PAW DFT, with waves that fade out about a cutoff of 510 eV and end at 561, the one k-point (¼, ¼, ¼) and 0.01 eV of Gaussian smearing. The meta-GGA r²SCAN and the screened hybrid HSE06 each relaxed all the atoms, at a fixed lattice. The learned potential PET-MAD proposed the forms. Each defect is in its lowest held charge, and a group such as OH is whole unless a note says otherwise. A layer's band edges are calculated apart, in the same functional on a k-mesh, and lined up by the potential at its inner atoms. They are the bulk material's, and lack a thin layer's confinement, though a monolayer's are those of the lone sheet. A crystal's have r²SCAN's shift from spin–orbit coupling, which nothing else has, and a glass's lie in the tails of its bands. Against 10 measured activation energies of H₂'s reaction with dangling bonds and of the H's loss, with zero-point terms, HSE06 was 0.35 eV off on average (16% of their size). That missed our marks, but beat predicting no change between like cases. The others' mean misses were: HISS 0.36 eV (17%), r²SCAN 0.39 eV (18%). At the Si and Ge of a channel, its barriers counted from H₂ in the gas were on average 0.33 eV too low (21%), and its energies to free an H atom 0.48 eV too high (18%). Some of the measured barriers count from H₂ dissolved in the oxide, which could move that first error by 0.1 eV (6%) either way. Those are all in Si, SiGe, SiC or SiO₂, and no other material's, passivant's or step's energy was checked. r²SCAN's anharmonic X–H stretches were on average 2.6% from 12 measured ones, some of them on free surfaces. That failed our check, as it did no better between like cases than predicting no change. Against 10 measured levels of dangling bonds at Si and SiC under SiO₂, HSE06 was 0.58 eV off on average (28% of the gap). That failed our check, as it did no better between like cases than predicting no change. On Si its +1/0 levels were on average 0.31 eV too low (28%), and its 0/−1 levels 0.13 eV too high (12%). On SiC those of a C adatom over a second-layer C, which may not be the measured centre, were 2.01 eV too high (62%). On the hollow site, which was tried afterwards, its +1/0 level was 0.43 eV too low (13%), and its 0/−1 level 0.92 eV too high (28%). Against 46 measured levels of main-group defects in bulk crystals, placed in the middle of such stacks' channels, HSE06 gave a value for 43, and was 0.13 eV off on average (7% of the gap). That missed our marks, but beat predicting no change between like cases. Against 24 measured levels of transition metals placed likewise, HSE06 was 0.18 eV off on average (13% of the gap). That passed our check. Against 9 measured levels in insulators, which are less surely assigned, HSE06 gave a value for 7, and was 0.54 eV off on average (8% of the insulator's calculated gap), mostly too low. That missed our marks, but beat predicting no change between like cases. Against 36 measured valence offsets at insulators, HSE06 was 0.73 eV off on average (36% of their size), mostly too low. That missed our marks, but beat predicting no change between like cases. HSE06's isotropic hyperfine couplings were a median of 22% from 9 measured ones. That missed our marks, but beat predicting no change between like cases. For Al₂O₃ on Al₀.₂₅Ga₀.₇₅N(0001), the HSE06 barrier for holes from Al₀.₂₅Ga₀.₇₅N into amorphous Al₂O₃, at its (0001) face, is 0.77 eV (77%) under the median of 2 laboratories' measurements. For Al₂O₃ on Al₀.₂₅Ga₀.₇₅N(0001), the HSE06 barrier for electrons from Al₀.₂₅Ga₀.₇₅N into amorphous Al₂O₃, at its (0001) face, is 0.64 eV (30%) under one laboratory's measurement. On Al₂O₃ on Al₀.₂₅Ga₀.₇₅N(0001): The disorder of so small a cell leaves a built-in field of about 0.6 V/nm in the film, in HSE06, which shifts its levels with depth. The Al₂O₃ has partly ordered, following the crystal, with its O in five planes, so it is no true glass, though its band edges are taken as the glass's."}], "members": [{"member": "0%: a dangling bond on N, backed by three Ga, with GaN", "note": "At mid-gap HSE06 has the charge −1 when bare, and 0 with the passivant.", "HSE06": -1.91, "HISS": -1.98, "r²SCAN": -1.63}, {"member": "25%: a dangling bond on N, backed by three Ga, with Al₀.₂₅Ga₀.₇₅N", "note": "At mid-gap HSE06 has the charge −1 when bare, and 0 with the passivant.", "HSE06": -1.94, "HISS": -2.02, "r²SCAN": -1.65}], "agreement": {"margin": 0.05, "all methods": {"on_each_member's_sign": {"agree": 2, "disagree": 0}, "on_each_pair's_order": {"agree": 0, "disagree": 0, "too_close_to_tell": 1}}, "HISS against HSE06": {"on_each_member's_sign": {"agree": 2, "disagree": 0}, "on_each_pair's_order": {"agree": 0, "disagree": 0, "too_close_to_tell": 1}, "mean_difference": -0.075, "mean_absolute_difference_as_percent_of_the_mean_size": 3.9, "mean_absolute_difference_in_changes_between_members_as_percent_of_their_mean_size": null}, "r²SCAN against HSE06": {"on_each_member's_sign": {"agree": 2, "disagree": 0}, "on_each_pair's_order": {"agree": 0, "disagree": 0, "too_close_to_tell": 1}, "mean_difference": 0.285, "mean_absolute_difference_as_percent_of_the_mean_size": 14.8, "mean_absolute_difference_in_changes_between_members_as_percent_of_their_mean_size": null}}}]}